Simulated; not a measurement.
{"formula": "TiVS2", "space_group": "Pmma", "property": "magnetic ordering temperature, exchange couplings and magnons", "method": {"name": "r²SCAN linear response, with a classical Monte Carlo", "program": "The DFT code and UppASD 6.0.2"}, "notes": ["These values belong to the calculated collinear order, which may well not be the real one, and another order would have others.", "The spins are turned slightly, with all the electrons free to relax, and the energy is mapped on E = −Σ J e·e over pairs of unit vectors, so a positive J favours parallel spins.", "The Curie–Weiss temperature is much rougher than an ordering temperature, and can have the wrong sign where couplings compete.", "A coupling's neighbours are the number of such pairs that an atom of its first site has, on average.", "The remaining notes are on the crystal's structure and ground state.", "Without a U, r²SCAN can turn an insulating sulfide or selenide with moments into a metal, as r²SCAN did GaV₄S₈ in our tests, though most such metals had no gap in HSE06 either.", "r²SCAN can give a metal moments that are too large, or that the real one lacks, and can choose the wrong order."], "caution": "Some of these results are doubtful; see the notes after them.", "values": {"neel_temperature_K": 511, "mean_field_temperature_K": 732, "curie_weiss_temperature_K": -283, "model_keeps_the_order": true, "magnon_bandwidth_meV": 338, "fastest_magnon_speed_km_per_s": 120, "slowest_magnon_speed_km_per_s": 27, "mean_spins_with_what_they_induce_μB": {"V": 1.68}, "chief_couplings": [{"pair": "V–V", "distance_Å": 3.0, "neighbours": 2, "spins": "opposed", "J_meV": -46.7}, {"pair": "V–V", "distance_Å": 3.56, "neighbours": 2, "spins": "parallel", "J_meV": -7.3}, {"pair": "V–V", "distance_Å": 4.66, "neighbours": 4, "spins": "opposed", "J_meV": -5.9}, {"pair": "V–V", "distance_Å": 5.9, "neighbours": 2, "spins": "parallel", "J_meV": 16.6}, {"pair": "V–V", "distance_Å": 6.62, "neighbours": 4, "spins": "opposed", "J_meV": -4.3}, {"pair": "V–V", "distance_Å": 6.89, "neighbours": 4, "spins": "parallel", "J_meV": 12.9}]}, "structure": {"cell": {"a": 6.006, "b": 3.558, "c": 5.899}, "sites": [["Ti", "2a", 0, 0, 0], ["V", "2d", 0, 0.5, 0.5], ["S", "2e", 0.25, 0, 0.3431], ["S", "2f", 0.25, 0.5, 0.838]], "relaxed_in": "r²SCAN", "starting_structure": "a calculated one from the Alexandria database"}, "ground_state": {"method": "r²SCAN", "program": "dft", "energy_above_hull_meV_per_atom": 81, "magnetic_order": "antiferromagnetic"}, "notes_on_the_results": {"notes": ["In this calculation it is a metal. The moment on Ti (1.08 μB) counts as induced, and not as a spin. Induced moments are by Hirshfeld's partitioning.", "All of one atom's couplings add up to: V +189 meV. In such a sum each counts as positive where it favours this order. The model fades them out between 12 and 24 Å, and each sum is of the faded ones, though the chief couplings are given whole. In the model, parallel spins lie 131 meV per spin above this order, with the structure held.", "In the model this order is stable against every small turn, so no spiral, canting or other order lies lower.", "The magnons are from linear spin-wave theory without anisotropy. The higher magnons would be broadened by the electrons' spin flips.", "The response is on a k-mesh of 686 points, with a smearing of 0.1 eV.", "A metal's distant couplings converge slowly. In our test on 142 metals of up to 16 atoms, by the force theorem, a k-mesh 1.5 times as fine, with the couplings faded out by 36 Å, changed the mean-field temperature by a median 1%. It changed those stiffnesses and magnon speeds that we would give as values by a median 3%, and one in ten by over 14%, and it reversed the order's stability against small turns in 9 of the metals.", "The remaining notes are on the crystal's structure and ground state.", "The crystal's relaxation began in space group Pmc2_1 with 8 atoms in the primitive cell, and ended within 0.03 Å of the higher symmetry of space group Pmma."]}, "run_times": {"this_property": ["r²SCAN single point (8 atoms, 128 k-points, spin-polarised, light settings): 11 s on 4 vCPUs (AMD EPYC).", "r²SCAN single point with exchange couplings (8 atoms, 686 k-points, spin-polarised): 10 min on 8 vCPUs (Intel Xeon).", "UppASD, classical Heisenberg Monte Carlo temperature scan with the model's ground state and spin waves (2 spins and 898 couplings per cell, supercells of some thousands of spins): 7.0 min on 2 vCPUs (AMD EPYC).", "Together these used 98 vCPU-minutes."]}}